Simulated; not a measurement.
{"formula": "Cs3AcO3", "space_group": "Imma", "property": "Bader charges", "method": {"name": "r²SCAN+rVV10, with Bader's analysis of the density", "program": "our DFT code", "known_error": "In our tests on over 100 crystals, our DFT code's and VASP's mean charges of an element differed by 0.01 e in the median, and by about 0.3 e at most, in perchlorates, where our DFT code's match a calculation with all the electrons."}, "notes": ["Sites are numbered by element in the order of the structure's list, and are given only where an element's atoms differ by 0.05 e or more.", "A Bader charge is not an oxidation state: in a salt it's usually smaller, and in an alloy it also counts how the atoms share the space.", "Our own script averages the atoms' charges, and gives any maximum of the density on a bond between two like atoms of a non-metal or metalloid to those atoms.", "The values leave out spin–orbit coupling.", "The remaining notes are on the crystal's structure and ground state.", "The gap in r²SCAN+rVV10 is typically 20 to 30% too narrow, by our tests.", "With spin–orbit coupling a gap in r²SCAN+rVV10 is usually too narrow, so it needn't be nearer the real one than the gap without."], "values": {"mean_charges_e": {"Cs": 0.76, "Ac": 2.11, "O": -1.46}, "charges_of_unlike_sites_e": {"O1": -1.42, "O2": -1.49}, "mean_basin_volumes_Å3": {"Cs": 36.3, "Ac": 25.6, "O": 18.3}}, "structure": {"cell": {"a": 7.656, "b": 8.142, "c": 12.172}, "sites": [["Cs", "4e", 0, 0.25, 0.225], ["Cs", "8f", 0.2573, 0, 0], ["Ac", "4e", 0, 0.25, 0.7781], ["O", "4e", 0, 0.25, 0.9725], ["O", "8g", 0.25, 0.554, 0.25]], "relaxed_in": "r²SCAN+rVV10", "starting_structure": "a calculated one from the Alexandria database"}, "ground_state": {"method": "r²SCAN+rVV10", "program": "our DFT code", "energy_above_hull_meV_per_atom": 46, "magnetic_order": "none"}, "run_times": {"this_property": ["Our DFT code, r²SCAN+rVV10 single point with Bader charges (14 atoms, 5×5×5 k-mesh): 22 s on 16 vCPUs (Intel Xeon)."]}}